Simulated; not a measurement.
{"formula": "SmScO3", "space_group": "Pnma", "property": "each d shell's own U and V, and the gap and moments with them", "method": {"name": "linear response for U and V in r²SCAN, starting from the crystal as relaxed in r²SCAN", "program": "dft", "settings": {"element": "Sc"}, "run_in": "r²SCAN+U+V", "as_run": ["The DFT code calculated U and V by linear response in r²SCAN, without spin and with no atom moved, and repeated that until they were self-consistent."], "by_quantity": ["band gap: r²SCAN with its own U and V"], "in_general": "U, the repulsion within a d shell, and V, that with the ligands' p shells, come from their occupations' response to shifted levels, self-consistently in r²SCAN, on the ground state's structure and magnetic order. A U belongs to its functional and orbitals, here the 2+ ions'. Gaps missed measured ones by 0.4 eV on average in chlorides, bromides and chalcogenides, and 1 in oxides. MnF₂'s is over 3 eV too narrow. The DFT code calculates the states, their responses and each U and V. Our own scripts take means, gaps and orbitals' shares from its outputs, and the middle of any V that it gives only as a range.", "caveats": ["U and V are calculated, but the orbitals on which they act were chosen here partly for giving gaps nearer to some measured ones, perhaps including this crystal's.", "Our PAW files hold the 4f electrons of Sm in the core, as those of a trivalent ion, so its 4f moments and levels are left out unless a method treats that shell by name."]}, "notes": ["The DFT code calculated U and V by linear response in r²SCAN, without spin and with no atom moved, and repeated that until they were self-consistent."], "structure": {"cell": {"a": 5.774, "b": 7.966, "c": 5.513}, "sites": [["Sm", "4c", 0.0603, 0.25, 0.4825], ["Sc", "4a", 0, 0, 0], ["O", "4c", 0.4542, 0.25, 0.6167], ["O", "8d", 0.1971, 0.5612, 0.6952]], "relaxed_in": "r²SCAN", "starting_structure": "a measured one from the Crystallography Open Database"}, "values": {"mean_U_by_linear_response_in_r²SCAN_in_eV": 4.56, "mean_V_to_the_ligands_by_linear_response_in_r²SCAN_in_eV": 0.86, "band_gap_by_r²SCAN+U+V_in_eV": 5.69, "band_gap_by_r²SCAN+U_with_its_own_U_and_no_V_in_eV": 5.62, "largest_moment_of_an_atom_by_r²SCAN+U+V_in_μB": 0}, "notes_on_the_results": {"notes": ["U: Sc 4.56 eV. V: Sc–O 0.85 eV at 2.09 Å and 0.85 to 0.88 eV at 2.11 Å.", "Raising the d levels of one Sc atom drives electrons out of its shell at 0.161 per eV with the potential held, and at 0.0963 once the other electrons have responded. U is roughly the difference of those two rates' reciprocals.", "Occupations of the natural d orbitals, out of 1: Sc, 1.08 electrons, 0.17 × 2, 0.06 × 3 of each spin.", "Band gap: U and V give 5.69 eV, the same U alone gives 5.62 eV, and plain r²SCAN gives 4.98 eV.", "Within 0.3 eV of the k-mesh's band edges, the valence band is 95% O p, and the conduction band 30% Sc d, 5% O p and 65% other orbitals. Here d is counted on the 2+ ions' orbitals, and the other orbitals are all the rest, such as s bands and the other cations' empty shells."]}, "run_times": {"this_calculation": ["r²SCAN+U+V self-consistent Hubbard parameters by DFPT with ground states and bands (20 atoms, 2×2×2 k-mesh, 4-point q-mesh): 4.9 min on 16 vCPUs (AMD EPYC)."]}}